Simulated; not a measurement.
{"formula": "Pt2Ag3Zn4", "space_group": "C2/m", "property": "plasma frequency and Fermi velocity", "method": {"name": "r²SCAN", "program": "The DFT code and BoltzTraP2 26.3.1", "known_error": "In our tests on 28 metals, its plasma frequencies missed the measured ones by 13% in the median and were mostly too high, most of all in the magnets Fe and FeSn, at 1.7 and 2.6 times the measured."}, "notes": ["BoltzTraP2 interpolated the bands from 1132 irreducible k-points. The sums over the Fermi surface are at 300 K, without spin–orbit coupling. The plasma frequency is Drude's, unscreened. All electrons are taken to have one mean free path λ, which isn't calculated. Correlations that make electrons heavier are left out."], "values": {"plasma_frequency_eV": 6.76, "rms_fermi_velocity_1e5_m_per_s": 10.4, "resistivity_times_mean_free_path_1e-16_ohm_m2": 12.0, "lowest_plasma_frequency_eV": 5.62, "highest_plasma_frequency_eV": 7.83, "resistivity_times_mean_free_path_along_best_axis_1e-16_ohm_m2": 9.15, "resistivity_times_mean_free_path_along_worst_axis_1e-16_ohm_m2": 16.2}, "structure": {"cell": {"a": 8.088, "b": 4.087, "c": 8.327, "beta": 99.52}, "sites": [["Pt", "4i", 0.3359, 0, 0.7883], ["Ag", "2a", 0, 0, 0], ["Ag", "4i", 0.3335, 0, 0.4315], ["Zn", "4i", 0.0016, 0, 0.3258], ["Zn", "4i", 0.3327, 0, 0.1094]], "relaxed_in": "r²SCAN", "starting_structure": "a calculated one from the Alexandria database"}, "ground_state": {"method": "r²SCAN", "program": "dft", "energy_above_hull_meV_per_atom": 63, "magnetic_order": "none"}, "notes_on_the_results": {"notes": ["The plasma frequency is 7.83 eV at 3° from a, 6.65 along b and 5.62 at 3° from the normal to the ab plane, with a root mean square of 6.76. On their own k-mesh, these sums have 0.24 states per eV and atom at the Fermi level.", "The resistivity times λ is 9.15 × 10⁻¹⁶ Ω m² along a, 12.6 along b and 16.2 normal to the ab plane, with a harmonic mean of 12.0."]}, "run_times": {"this_property": ["r²SCAN single point with band energies, 5 runs (9 atoms, 320 k-points): from 11 s (bands at 320 k-points) to 26 s (bands at 1,132 k-points) on 16 vCPUs (AMD EPYC), summing to 81 s.", "BoltzTraP2, band interpolation and Boltzmann transport, 3 runs (9 atoms, 5 bands): from 12 s (164 irreducible k-points) to 17 s (1,132 irreducible k-points) on 4 vCPUs (AMD EPYC), summing to 41 s.", "Together these used 24 vCPU-minutes."]}}